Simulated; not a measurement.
{"formula": "Y3Pd4", "space_group": "R-3", "property": "surface energy and work function", "of": {"face": "(1 1 -2 0)", "termination": "Pd, with Y at 0.73 Å beneath it as cut"}, "method": {"name": "r²SCAN on a slab", "program": "dft", "known_error": "In our r²SCAN tests, work functions were 0.2 eV too low on average and up to 0.7 (37 faces of 16 crystals), and five elements' mean surface energies within 21% of measurement; compounds' are untested."}, "notes": ["The surface stress is rough: in our test on one face of a metal, it went from 0.8 to 1.9 N/m with the mesh and the thickness.", "The cut parts a slightly buckled plane of atoms, and a face that ends in the whole plane can have very different values.", "The cut breaks 27.5 Y–Pd (2.85 to 3.33 Å), 13.7 Pd–Pd (2.91 to 2.97 Å) and 4.6 Y–Y (3.47 Å) bonds per nm², for the two new faces together.", "The slab is bare and stoichiometric. A learned potential (PET-OMat) chose its cut and starting positions, from which r²SCAN relaxed it. A reconstruction may have been missed, and no other thickness was tried."], "values": {"surface_energy_J_per_m2": 1.29, "work_function_eV": 3.81, "tensile_surface_stress_averaged_over_directions_N_per_m": 1.1, "outer_atoms_move_out_from_slab_middle_A": {"Pd": -0.12}}, "structure": {"cell": {"a": 13.205, "c": 5.725}, "sites": [["Y", "18f", 0.0406, 0.21, 0.2368], ["Pd", "3a", 0, 0, 0], ["Pd", "3b", 0, 0, 0.5], ["Pd", "18f", 0.0523, 0.2707, 0.7216]], "relaxed_in": "r²SCAN", "starting_structure": "a calculated one from the Materials Project", "slab": {"atoms": 28, "thickness_A": 13.2, "surface_cell": {"a": 5.72, "b": 7.86, "gamma": 75.9}}}, "ground_state": {"method": "r²SCAN", "program": "dft", "energy_above_hull_meV_per_atom": 0, "magnetic_order": "none"}, "notes_on_the_results": {"notes": ["Another cut of this face gives 1.29 J/m²."]}, "run_times": {"this_property": ["The learned potential PET-OMat, first guess at the structure, which DFT may not use (14 atoms): 10 s on 4 vCPUs (AMD EPYC).", "The learned potential PET-OMat, screening and relaxations of candidate slabs, 3 runs (at most 112 atoms): from 60 s (1 face) to 5.2 min (13 faces) on 16 vCPUs (AMD EPYC), summing to 7.2 min.", "r²SCAN relaxation in a fixed cell, 6 runs (cell with vacuum): from 83 s (28 atoms, 35 k-points, 7 steps) to 4.1 min (84 atoms, 15 k-points, 6 steps) on 16 vCPUs (AMD EPYC), summing to 15 min.", "r²SCAN single point, 11 runs: from 47 s (14 atoms, 700 k-points) to 3.0 min (84 atoms, 28 k-points, cell with vacuum) on 16 vCPUs (AMD EPYC), summing to 19 min.", "Together these used 11 vCPU-hours.", "These runs were for 6 cuts of its faces together."]}}